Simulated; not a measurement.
{"formula": "C3H7N3O5", "space_group": "C2/c", "property": "electric field gradients and quadrupole couplings", "method": {"name": "r²SCAN+rVV10", "program": "dft", "known_error": "In our tests on 74 crystals, 83 quadrupole couplings of various elements lay typically 10% from the measured ones, and within 25% four times in five, though small ones can be far off."}, "notes": ["The gradients are for atoms at rest. Vzz is the tensor's principal value of largest size. A coupling is the size of eQVzz/h, for the isotope's tabulated quadrupole moment Q (Stone, IAEA, INDC(NDS)-0833, 2021). A site's number counts its element's sites in the structure's order.", "Our tests had no ²H, and no ¹⁴N in a molecule. Where water or a CH₃, NH₃ or NH₄ group turns, a measured coupling is an average, and can be far smaller.", "The remaining notes are on the crystal's structure and ground state.", "In a crystal of molecules, the gap in r²SCAN+rVV10 was typically 35 to 45% narrower than by G₀W₀ in our tests."], "structure": {"cell": {"a": 11.784, "b": 6.654, "c": 8.442, "beta": 113.85}, "sites": [["C", "4e", 0, -0.0006, 0.25], ["C", "8f", 0.0753, 0.312, 0.3993], ["H", "4e", 0, 0.5607, 0.25], ["H", "8f", 0.1298, 0.0226, 0.4978], ["H", "8f", 0.1895, 0.3075, 0.0858], ["H", "8f", 0.2341, 0.3238, 0.7495], ["O", "4e", 0, 0.8157, 0.25], ["O", "8f", 0.1409, 0.4059, 0.5295], ["O", "8f", 0.1977, 0.1744, 0.1363], ["N", "4e", 0, 0.4068, 0.25], ["N", "8f", 0.0726, 0.1074, 0.3928]], "relaxed_in": "r²SCAN+rVV10", "starting_structure": "a measured one from the Crystallography Open Database"}, "values": {"sites": {"C1": {"Vzz_1e21_V_per_m2": 2.57, "asymmetry": 0.51}, "C2": {"Vzz_1e21_V_per_m2": 2.55, "asymmetry": 0.49}, "H1": {"Vzz_1e21_V_per_m2": 2.88, "asymmetry": 0.19, "isotope": "2H", "quadrupole_coupling_size_MHz": 0.199, "highest_NQR_line_MHz": 0.159}, "H2": {"Vzz_1e21_V_per_m2": 2.5, "asymmetry": 0.22, "isotope": "2H", "quadrupole_coupling_size_MHz": 0.173, "highest_NQR_line_MHz": 0.139}, "H3": {"Vzz_1e21_V_per_m2": 3.92, "asymmetry": 0.13, "isotope": "2H", "quadrupole_coupling_size_MHz": 0.271, "highest_NQR_line_MHz": 0.212}, "H4": {"Vzz_1e21_V_per_m2": 3.7, "asymmetry": 0.13, "isotope": "2H", "quadrupole_coupling_size_MHz": 0.256, "highest_NQR_line_MHz": 0.201}, "O1": {"Vzz_1e21_V_per_m2": -14.3, "asymmetry": 0.5, "isotope": "17O", "quadrupole_coupling_size_MHz": 8.86, "highest_NQR_line_MHz": 2.54}, "O2": {"Vzz_1e21_V_per_m2": -13.0, "asymmetry": 0.65, "isotope": "17O", "quadrupole_coupling_size_MHz": 8.02, "highest_NQR_line_MHz": 2.25}, "O3": {"Vzz_1e21_V_per_m2": -14.8, "asymmetry": 0.75, "isotope": "17O", "quadrupole_coupling_size_MHz": 9.18, "highest_NQR_line_MHz": 2.53}, "N1": {"Vzz_1e21_V_per_m2": -6.74, "asymmetry": 0.54, "Vzz_axis": "at 90° to the line to its nearest atom, an H", "isotope": "14N", "quadrupole_coupling_size_MHz": 3.33, "highest_NQR_line_MHz": 2.95}, "N2": {"Vzz_1e21_V_per_m2": -6.67, "asymmetry": 0.54, "Vzz_axis": "at 89° to the line to its nearest atom, an H", "isotope": "14N", "quadrupole_coupling_size_MHz": 3.29, "highest_NQR_line_MHz": 2.91}}}, "ground_state": {"method": "r²SCAN+rVV10", "program": "dft", "energy_above_hull_meV_per_atom": 24, "magnetic_order": "none"}, "notes_on_the_results": {"notes": ["By Löwdin's projections, N1's p orbital along the axis of Vzz holds 1.57 electrons, and the two across it 1.25 each on average; N2's p orbital along the axis of Vzz holds 1.56 electrons, and the two across it 1.25 each on average. These counts move charge from anions to cations, so they compare only between sites with like neighbours, and to about 0.03 electron. In our tests such counts followed large changes of a gradient, but not always those of about 10%.", "The remaining notes are on the crystal's structure and ground state.", "Its volume ends 5% smaller than in the measured structure from which it began. The calculation leaves out thermal and zero-point expansion."]}, "run_times": {"this_property": ["r²SCAN+rVV10 single point with electric field gradients (36 atoms, 144 k-points): 11 s on 16 vCPUs (AMD EPYC).", "r²SCAN+rVV10 single point (36 atoms, 144 k-points): 14 s on 16 vCPUs (AMD EPYC).", "Together these used 6.7 vCPU-minutes."]}}